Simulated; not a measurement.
{"formula": "Ag6In", "space_group": "R-3", "property": "electric field gradients and quadrupole couplings", "method": {"name": "r²SCAN", "program": "dft", "known_error": "In our tests on 74 crystals, 83 quadrupole couplings of various elements lay typically 10% from the measured ones, and within 25% four times in five, though small ones can be far off."}, "notes": ["Spin–orbit coupling is left out, which can move the gradients at and beside In. In our tests it moved some heavy elements' by next to nothing, and Bi's in Bi₂Se₃ by over half."], "caution": "Some of these results are doubtful; see the notes after them.", "values": {"sites": null}, "structure": {"cell": {"a": 12.309, "c": 2.894}, "sites": [["Ag", "18f", 0.0503, 0.2422, 0.6475], ["In", "3a", 0, 0, 0]], "relaxed_in": "r²SCAN", "starting_structure": "a calculated one from the Alexandria database"}, "ground_state": {"method": "r²SCAN", "program": "dft", "energy_above_hull_meV_per_atom": 50, "magnetic_order": "none"}, "notes_on_the_results": {"notes": ["The gradients are for atoms at rest. Vzz is the tensor's principal value of largest size, in 10²¹ V/m², and η its asymmetry. C_Q is the size of eQVzz/h, for ¹¹⁵In, which has spin 9/2 and Q = +772 mb (Stone, IAEA, INDC(NDS)-0833, 2021). None is given as a value, since a gradient at In didn't settle.", "The gradient at In didn't settle, since its Vzz of about −0.12 changes by 0.14 on a coarser mesh of k-points.", "Vzz at other sites: Ag −1.14 (with η = 0.91, so of unsure sign).", "At another element's site that isn't called unsure, a coarser mesh of k-points may change the gradient by up to a quarter, or by 0.04 × 10²¹ V/m² where it is small."]}, "run_times": {"this_property": ["r²SCAN single point with electric field gradients, 2 runs (7 atoms): 13 s (1,728 k-points) and 21 s (3,430 k-points) on 16 vCPUs (AMD EPYC)."]}}